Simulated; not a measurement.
{"formula": "CaRu2AsP", "space_group": "I4mm", "property": "electric field gradients and quadrupole couplings", "method": {"name": "r²SCAN", "program": "dft", "known_error": "In our tests on 74 crystals, 83 quadrupole couplings of various elements lay typically 10% from the measured ones, and within 25% four times in five, though small ones can be far off."}, "notes": ["The gradients are for atoms at rest. Vzz is the tensor's principal value of largest size. A coupling is the size of eQVzz/h, for the isotope's tabulated quadrupole moment Q (Stone, IAEA, INDC(NDS)-0833, 2021)."], "caution": "Some of these results are doubtful; see the notes after them.", "structure": {"cell": {"a": 4.104, "c": 10.171}, "sites": [["Ca", "2a", 0, 0, 0], ["Ru", "4b", 0, 0.5, 0.243], ["As", "2a", 0, 0, 0.3704], ["P", "2a", 0, 0, 0.6396]], "relaxed_in": "r²SCAN", "starting_structure": "a calculated one from the Open Quantum Materials Database"}, "values": {"sites": {"Ca": {"Vzz_1e21_V_per_m2": -1.93, "asymmetry": 0.0, "isotope": "43Ca", "quadrupole_coupling_size_MHz": 1.9, "highest_NQR_line_MHz": 0.408}, "Ru": {"Vzz_1e21_V_per_m2": 2.49, "asymmetry": 0.89, "isotope": "101Ru", "quadrupole_coupling_size_MHz": 27.7, "highest_NQR_line_MHz": 7.45}, "As": {"Vzz_1e21_V_per_m2": 6.58, "asymmetry": 0.0, "Vzz_axis": "along c", "isotope": "75As", "quadrupole_coupling_size_MHz": 49.5, "highest_NQR_line_MHz": 24.7}, "P": {"Vzz_1e21_V_per_m2": 4.6, "asymmetry": 0.0}}}, "ground_state": {"method": "r²SCAN", "program": "dft", "energy_above_hull_meV_per_atom": 0, "magnetic_order": "none"}, "notes_on_the_results": {"notes": ["By Löwdin's projections, As's p orbital along the axis of Vzz holds 1.11 electrons, and the two across it 1.21 each on average. These counts move charge from anions to cations, so they compare only between sites with like neighbours, and to about 0.03 electron. In our tests an imbalance of under 0.2 electron followed the gradient poorly.", "At Ca, Ru and P, a coarser mesh of k-points may change the gradient by up to a quarter, or by 0.04 × 10²¹ V/m² where it is small.", "Where the asymmetry is near 1, Vzz's sign and axis say little."]}, "run_times": {"this_property": ["r²SCAN single point with electric field gradients, 2 runs (5 atoms): 25 s (2,304 k-points) and 38 s (4,608 k-points) on 4 vCPUs (AMD EPYC).", "r²SCAN single point (5 atoms, 1,125 k-points): 19 s on 4 vCPUs (AMD EPYC).", "Together these used 5.5 vCPU-minutes."]}}